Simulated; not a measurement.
{"material": "amorphous Si₆₄Al₃₆ oxynitride with 32% N", "family": "silicate glasses and oxynitrides", "design": {"base": "Si", "second": "Al", "second_percent": 36, "third": null, "third_percent": 0, "fourth": null, "fourth_percent": 0, "nitrogen": 32}, "nominal_atomic_percent": {"Al": 14.01, "N": 19.54, "O": 41.53, "Si": 24.91}, "method": "The learned potential PET-MAD-S 1.6 cooled 6 melts of about 102 atoms (starting temperature 4000 to 4300 K) at 89 to 94 K/ps, with its pressure corrected to DFT's, to 45% of their starting temperature, and then to 300 K in a few ps. r²SCAN+rVV10 then relaxed each glass's atoms and volume at 0 K. Springs kept the hot anions from pairing. So fast a quench leaves more disorder than a real glass has, and the composition may really crystallise or unmix. VASP then calculated the cells in r²SCAN+rVV10 at one k-point, without spin. A cell counts as relaxed if no force is over 0.15 eV/Å. A learned potential proposes how the ions follow a strain or a field, and directions in which it slides are pinned. That can leave one cell's modulus a fifth too high. The moduli are Voigt's averages, an upper bound. Neighbours are counted within 1.32 times the cation's usual distance to its three nearest anions, and their means are over the cations. The mean bond length averages each kind of bond's median. The formation energy is from the elements' crystals and molecules, whose runs had their own cutoff and k-meshes, with no correction. The electrons' responses are plain r²SCAN's. The spectrum is of independent electrons on a finer mesh, with the empty bands raised by HSE06's shift. Tauc's line is fitted where α is 30,000 to 200,000 per cm, and no gap is given where it ends well below the cells' lowest transitions. The index is at 633 nm, from ε∞ in a finite field, with that spectrum's dispersion.", "check_against_measurements": {"summary": "Against measurements on dense films and bulk glasses of oxides and oxynitrides, this method's mean error, and its root-mean-square error in a change, were: density 1% low and 5% (45 cases); Young's modulus 18% low and 21% (29 cases); index 1% high and 3% (34 cases); dielectric constant κ 3% low and 37% (76 cases); Tauc gap 13% low and 23% (31 cases, and 1 with no value). Over amorphous materials of all sorts, they were 1% high and 2% for 50 bond lengths, and 1% high and 13% for 53 coordination numbers. No formation energy or thermal conductivity was compared.", "properties": {"density": {"bar": "met", "least_change_taken_as_resolved": "12%"}, "Young's modulus": {"bar": "missed, with an error in a change of 21% (23% among films), against a bar of 11% and 64% for predicting no change", "least_change_taken_as_resolved": "26%"}, "refractive index": {"bar": "missed, with an error in a change of 4.1% among films, against a bar of 3.5% and 19% for predicting no change", "least_change_taken_as_resolved": "7%"}, "dielectric constant κ": {"bar": "missed, with an error in a change of 37% (45% among films), against a bar of 15% and 90% for predicting no change", "least_change_taken_as_resolved": "57%"}, "Tauc gap": {"bar": "missed, with an error in a change of 23%, against a bar of 9% and 39% for predicting no change", "least_change_taken_as_resolved": "26%"}, "mean bond length": {"bar": "missed, with an error in a change of 2.7% among films, against a bar of 2% and 22% for predicting no change", "least_change_taken_as_resolved": "4%"}, "mean coordination number": {"bar": "missed, with an error in a change of 13% (15% among films), against a bar of 10% and 69% for predicting no change", "least_change_taken_as_resolved": "17%"}}}, "density_g_per_cm3": {"mean": 2.743, "standard_error": 0.024, "cells": 6}, "youngs_modulus_gpa": {"mean": 131.71, "standard_error": 3.939, "cells": 6}, "refractive_index": {"mean": 1.714, "standard_error": 0.002, "cells": 4}, "static_dielectric_constant": {"mean": 6.78, "standard_error": 0.208, "cells": 4}, "tauc_gap_ev": {"mean": 5.336, "standard_error": 0.13, "cells": 4}, "mean_coordination": {"mean": 4.076, "standard_error": 0.021, "cells": 6}, "mean_bond_length_angstrom": {"mean": 1.731, "standard_error": 0.004, "cells": 6}, "formation_energy_ev_per_atom": {"mean": -2.334, "standard_error": 0.007, "cells": 6}, "reuss_lower_bound_on_youngs_modulus_gpa": 123.901, "neighbours": {"Al": {"N": {"number": 1.494, "median_distance_angstrom": 1.882}, "O": {"number": 2.776, "median_distance_angstrom": 1.81}}, "N": {"Al": {"number": 1.067, "median_distance_angstrom": 1.882}, "Si": {"number": 2.084, "median_distance_angstrom": 1.719}}, "O": {"Al": {"number": 0.933, "median_distance_angstrom": 1.81}, "Si": {"number": 1.403, "median_distance_angstrom": 1.633}}, "Si": {"N": {"number": 1.632, "median_distance_angstrom": 1.719}, "O": {"number": 2.336, "median_distance_angstrom": 1.633}}}, "spectrum": {"note": "Near and below the gap it includes the defect states that so fast a quench leaves.", "photon_energy_ev": [4.3, 4.8, 5.3, 5.8, 6.3, 6.8, 7.3, 7.8, 8.3], "epsilon_2": [0.004, 0.021, 0.045, 0.125, 0.213, 0.463, 0.706, 1.099, 1.389]}, "notes_on_the_results": {"remarks": ["HSE06's highest filled and lowest empty levels at Γ, which may be a defect's, lie 4.35, 4.70, 4.22, 4.51 eV apart in the cells. It puts the six levels on each side of the gap 0.99 eV further apart, on average, than r²SCAN does.", "Tauc's line is fitted to the cells' mean r²SCAN spectrum of independent electrons, raised by that much, where α is 30,000 to 200,000 cm⁻¹. α first reaches 10,000 cm⁻¹ at 5.50 eV and 100,000 cm⁻¹ at 7.00 eV.", "The cells' own indices are 1.718, 1.713, 1.708, 1.717, and those cells' mean density is 2.759 g/cm³."]}, "run_times": ["melt and quench on the learned potential PET-MAD-S 1.6 (with VASP's single points, to correct its pressure), 6 runs (100 to 103 atoms): 4,399 to 6,010 s each on 4 vCPUs (AMD EPYC, Intel Xeon).", "r²SCAN+rVV10 relaxation in VASP, 6 runs (100 to 103 atoms): 173 to 779 s each on 16 vCPUs (AMD EPYC, Intel Xeon).", "r²SCAN response to a field in VASP, 4 runs (100 to 103 atoms): 546 to 1,316 s each on 16 vCPUs (AMD EPYC, Intel Xeon).", "r²SCAN+rVV10 force constants in VASP, 4 runs (100 to 103 atoms): 360 to 1,029 s each on 16 vCPUs (AMD EPYC, Intel Xeon).", "r²SCAN+rVV10 elastic constants in VASP, 6 runs (100 to 103 atoms): 430 to 974 s each on 16 vCPUs (AMD EPYC, Intel Xeon).", "HSE06 levels in VASP, 4 runs (100 to 103 atoms): 145 to 152 s each on 16 vCPUs (AMD EPYC).", "r²SCAN optical spectrum in VASP, 4 runs (100 to 103 atoms): 274 to 705 s each on 16 vCPUs (AMD EPYC, Intel Xeon)."]}